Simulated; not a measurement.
{"formula": "ZnS2", "space_group": "Pa-3", "property": "relaxed structure and formation energy", "method": {"name": "r²SCAN", "program": "dft", "known_error": "On compounds other than oxides and halides in our tests, it missed measured formation enthalpies by 0.06 eV per atom and volumes by 1.6% on average. Its competing phases and elements may have used any of our builds. Put on one zero, their energies agreed within 0.13 meV per atom in nine of ten, but about one magnetic run in fifty ended in another state."}, "notes": ["A learned potential took the relaxation's first steps, and DFT finished it. No distortion of lower symmetry was looked for, except any that an order of spins or orbitals brings, so the crystal may be unstable against one.", "The hull is built from a list of measured and predicted phases of these elements, in the same method. Most of those were relaxed by a learned potential and then loosely by DFT, which in a few left the potential's cell as it was.", "The formation energy is relative to hcp Zn and orthorhombic S₈.", "Our list of phases has no other structure of this formula, so none was compared.", "The gap in r²SCAN is typically 20 to 30% too narrow, by our tests."], "values": {"formation_energy_eV_per_atom": -0.51, "energy_above_hull_meV_per_atom": 145, "cohesive_energy_eV_per_atom": 2.97, "band_gap_eV": 1.81, "gap_is_direct": false, "least_direct_gap_eV": 2.01, "density_g_per_cm3": 4.09, "volume_Å3_per_atom": 17.55, "magnetic_order": "none", "dimensions_of_bonding": 3, "is_polar": false, "nearest_neighbours_Å": {"S–S": 2.07, "Zn–S": 2.52}, "neighbours": {"Zn": "6 S at 2.52 Å [ZnS₆ octahedron, angles 87 to 93°]", "S": "1 S at 2.07 Å and 3 Zn at 2.52 Å"}, "lowest_mixture_of_other_formulas": [{"formula": "ZnS", "space_group": "F-43m", "share_of_atoms": 0.667, "formation_energy_eV_per_atom": -0.982, "structure_is_from": "the Materials Project"}, {"formula": "S", "share_of_atoms": 0.333}], "energy_above_that_mixture_meV_per_atom": 145}, "measured": ["Measured: band gap 2.7 eV."], "structure": {"cell": {"a": 5.949}, "sites": [["Zn", "4a", 0, 0, 0], ["S", "8c", 0.3994, 0.3994, 0.3994]], "relaxed_in": "r²SCAN", "before_relaxation": {"source": "a calculated one from the Materials Project", "space_group": "Pa-3", "cell": {"a": 5.945}, "sites": [["Zn", "4a", 0, 0, 0], ["S", "8c", 0.3998, 0.3998, 0.3998]]}}, "notes_on_the_results": {"notes": ["Through its 6 S, Zn shares corners with 12 Zn (Zn–S–Zn 113°).", "The relaxed crystal is itself among the listed phases, one from the Materials Project, and the Materials Project or the COD lists a sample in its space group.", "No moments survive from a start with parallel spins.", "The band gap is indirect, from Γ to a point near k = (0.23, 0.23, 0.23). The least direct gap lies at Γ. Here k is in the reciprocal axes of the conventional cell."]}, "run_times": {"relaxation_and_ground_state": ["r²SCAN single point, 2 runs (12 atoms): 5 s (250 k-points) and 7 s (54 k-points, spin-polarised) on 4 vCPUs (AMD EPYC).", "r²SCAN relaxation (12 atoms, 54 k-points, 5 steps): 10 s on 4 vCPUs (AMD EPYC).", "r²SCAN single point with band energies, 2 runs (12 atoms, 54 k-points): 4 s (bands at 9 k-points) and 8 s (bands at 32 k-points) on 4 vCPUs (AMD EPYC).", "Together these used 2.3 vCPU-minutes."]}}